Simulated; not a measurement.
{"formula": "BaRh(SO4)2", "space_group": "P-1", "property": "magnetic ground state among collinear orders", "method": {"name": "r²SCAN", "program": "dft", "known_error": "On insulators without a U in our tests, it told rightly whether a magnet has a net moment or is an antiferromagnet in 124 of 135, missed measured ordered moments by 0.4 μB on average, and gave an order to 9 of 22 that really have none. Its competing phases and elements may have used any of our builds. Put on one zero, their energies agreed within 0.13 meV per atom in nine of ten, but about one magnetic run in fifty ended in another state."}, "notes": ["The moments are spins alone, and a site's is that within a sphere whose radius is about 0.4 of its atom's shortest bond. That holds only a third to three quarters of a 4d or 5d ion's spin.", "A label such as O4 counts that element's sites, in the structure's order."], "caution": "Some of these results are doubtful; see the notes after them.", "structure": {"cell": {"a": 4.746, "b": 4.884, "c": 8.004, "alpha": 81.23, "beta": 85.88, "gamma": 67.66}, "sites": [["Ba", "1a", 0, 0, 0], ["Rh", "1b", 0, 0, 0.5], ["S", "2i", 0.3903, 0.3732, 0.2842], ["O", "2i", 0.2394, 0.2736, 0.4336], ["O", "2i", 0.2716, 0.8078, 0.7097], ["O", "2i", 0.2906, 0.334, 0.1208], ["O", "2i", 0.3355, 0.6912, 0.2837]], "relaxed_in": "r²SCAN", "starting_structure": "a calculated one from the Alexandria database"}, "values": {"magnetic_order": "antiferromagnetic", "kind_of_order_is_decided_in_this_method": true, "net_moment_μB_per_formula_unit": 0.0, "site_moments_μB": {"Rh": [0.69, -0.69], "O4": [0.03, -0.03]}, "list_of_orders": [{"order": "the ground state's order (spins opposed in all of the Rh–Rh pairs at 4.75 Å, all at 4.88 Å and none at 8.00 Å)", "energy_meV_per_magnetic_atom": -0.6}, {"order": "spins opposed in all of the Rh–Rh pairs at 4.75 Å, all at 4.88 Å and all at 8.00 Å", "energy_meV_per_magnetic_atom": -0.6}, {"order": "spins opposed in none of the Rh–Rh pairs at 4.75 Å, none at 4.88 Å and all at 8.00 Å", "energy_meV_per_magnetic_atom": 0.0}, {"order": "parallel spins", "energy_meV_per_magnetic_atom": 0}]}, "ground_state": {"method": "r²SCAN", "program": "dft", "energy_above_hull_meV_per_atom": 74}, "notes_on_the_results": {"notes": ["By their coarse meshes of k-points, the list's energies can be several meV off.", "The lowest orders that were compared lie within 1 meV per magnetic atom of each other, so in this method the crystal would order only below about 10 K, if at all, unless other pairs of spins couple more strongly.", "The crystal's relaxation began in space group C2/m with 12 atoms in the primitive cell, and didn't keep that symmetry.", "Spins are opposed in all of the Rh–Rh pairs at 4.75 Å and in all at 4.88 Å. The spins form alternating (110) layers, 4.0 Å apart.", "This is the lowest state found from 24 collinear starts. The list's distances and energies, per Rh, are from rougher runs with fewer k-points, on one structure close to the final one. With the two compared states relaxed and with the full k-points, this state lies 0.6 meV per Rh below parallel spins. The list leaves out further states.", "Parallel spins end 112 meV per Rh lower from a later start than from their first one, which may come from another structure, other moments or another filling of the orbitals.", "Without a U, the gap in r²SCAN of a compound with moments on an open d shell can be several times too narrow.", "The ground state leaves out spin–orbit coupling, which is strong on Rh, and can change or remove the moments, and with them the order and any gap."]}}